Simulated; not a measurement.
{"formula": "SrMnPdAs2", "space_group": "I-4m2", "property": "magnetic ground state among collinear orders", "method": {"name": "r²SCAN", "program": "dft", "known_error": "On metals of V to Ni other than oxides and halides in our tests, it told rightly whether a magnet has a net moment or is an antiferromagnet in 82 of 96, made strong magnets' net moments 14% too large on average, and gave moments to 13 of 22 that have no magnetic order. Its competing phases and elements may have used any of our builds. Put on one zero, their energies agreed within 0.13 meV per atom in nine of ten, but about one magnetic run in fifty ended in another state."}, "notes": ["The moments are spins alone, and a site's is that within a sphere whose radius is about 0.4 of its atom's shortest bond.", "Plain r²SCAN's moments in the antiferromagnetic metals that we tested were about right where the measured ones are large, but 1 to 2 μB too high where those are about 2 μB or less. Plain r²SCAN also gives moments, small or large, to many metals that have no magnetic order."], "caution": "Some of these results are doubtful; see the notes after them.", "structure": {"cell": {"a": 4.208, "c": 11.728}, "sites": [["Sr", "2a", 0, 0, 0], ["Mn", "2c", 0, 0.5, 0.25], ["Pd", "2d", 0, 0.5, 0.75], ["As", "4e", 0, 0, 0.3712]], "relaxed_in": "r²SCAN", "starting_structure": "a calculated one from the Alexandria database"}, "values": {"magnetic_order": "antiferromagnetic", "kind_of_order_is_decided_in_this_method": true, "net_moment_μB_per_formula_unit": 0.0, "site_moments_μB": {"Mn": [3.86, -3.86], "Pd": [0.03, -0.03], "As": [0.11, -0.11, 0.08, -0.08]}, "list_of_orders": [{"order": "parallel spins", "energy_meV_per_magnetic_atom": 0}, {"order": "the ground state's order (spins opposed in none of the Mn–Mn pairs at 4.21 Å and half at 6.55 Å)", "energy_meV_per_magnetic_atom": 3.0}, {"order": "spins opposed in none of the Mn–Mn pairs at 4.21 Å and all at 6.55 Å", "energy_meV_per_magnetic_atom": 16.0}, {"order": "spins opposed in half of the Mn–Mn pairs at 4.21 Å and half at 6.55 Å", "energy_meV_per_magnetic_atom": 40}, {"order": "spins opposed in all of the Mn–Mn pairs at 4.21 Å and half at 6.55 Å", "energy_meV_per_magnetic_atom": 60}]}, "ground_state": {"method": "r²SCAN", "program": "dft", "energy_above_hull_meV_per_atom": 53}, "notes_on_the_results": {"notes": ["By their coarse meshes of k-points, the list's energies can be several meV off.", "Spins are parallel out to 5.95 Å, and opposed in half of the Mn–Mn pairs at 6.58 Å and in none at 8.42 Å. The spins form (001) layers 5.9 Å apart, two up and two down.", "This is the lowest state found from five collinear starts. The list's distances and energies, per Mn, are from rougher runs with fewer k-points, on the structure relaxed from parallel spins. With the two compared states relaxed and with the full k-points, this state lies 4.6 meV per Mn below parallel spins.", "In its magnetic order, a distortion shifts atoms by up to 0.06 Å, which is averaged out in the structure that is given."]}}